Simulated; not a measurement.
{"formula": "Ba3Sb2O", "space_group": "Pbam", "property": "Seebeck coefficient against doping and temperature", "of": {"carriers": "electrons"}, "method": {"name": "Boltzmann equation at a constant relaxation time, on r²SCAN's bands with spin–orbit coupling and without rVV10", "program": "The DFT code and BoltzTraP2 26.3.1", "known_error": "In our tests on 18 doped crystals with gaps under 1 eV in r²SCAN, it missed 76 measured coefficients by 24 μV/K in the median, and nine in ten by under 100. Our checks add no k-points between the lines that a note describes, so a value can occasionally be off by several times what they show, above all where many bands cross near an edge, as in a supercell."}, "notes": ["Each mass is that of one parabolic band with as many electrons and the same conductivity or Seebeck coefficient. Those are of the electrons alone, and count the undoped crystal's own among them.", "The values without an axis are for grains of all orientations side by side.", "While one sign of carrier conducts, the coefficient depends on how the relaxation time changes with energy, and not on its length. The second set of values has scattering in proportion to the density of states, which in doped crystals missed measurements by more, nearly always falling short, and sometimes had the wrong sign.", "The highest power factor is sought among the dopings of 10¹⁷ to 10²¹ per cm³ that give the coefficient the carriers' own sign, and leave the Fermi level within 0.5 eV of the gap.", "Doping only moves the Fermi level in the static crystal's bands, which is crude at 10²¹ per cm³. Phonon drag and polarons are left out, and whether the crystal can be so doped or so heated isn't calculated.", "The remaining notes are on the crystal's structure and ground state.", "Without spin–orbit coupling, a narrow gap in r²SCAN+rVV10 of a compound of Sb, Te, Hg or Tl can be too wide as well as too narrow."], "caution": "Some of these results are doubtful; see the notes after them.", "structure": {"cell": {"a": 12.45, "b": 12.689, "c": 5.087}, "sites": [["Ba", "4g", 0.0289, 0.1734, 0], ["Ba", "4g", 0.1812, 0.5157, 0], ["Ba", "4h", 0.2445, 0.7391, 0.5], ["Sb", "4h", 0.0121, 0.3879, 0.5], ["Sb", "4h", 0.1121, 0.9785, 0.5], ["O", "4g", 0.2299, 0.1942, 0]], "relaxed_in": "r²SCAN+rVV10", "starting_structure": "a measured one from the Crystallography Open Database"}, "values": {"net_doping_per_cm3": [1e+18, 1e+19, 1e+20, 1e+21], "seebeck_coefficient_microvolt_per_K": {"300 K": [-565, -367, -176, -57], "600 K": [-538, -454, -261, -95], "900 K": [-120, -329, -305, -125]}, "seebeck_coefficient_with_scattering_by_density_of_states_microvolt_per_K": {"300 K": [-530, -332, -139, -1], "600 K": [-462, -401, -207, -42], "900 K": [-55, -261, -253, -82]}, "seebeck_coefficient_by_axis_microvolt_per_K": {"a": {"300 K": [-569, -372, -198, -87], "600 K": [-560, -500, -310, -129], "900 K": [-188, -386, -349, -158]}, "b": {"300 K": [-562, -363, -169, -44], "600 K": [-595, -440, -246, -82], "900 K": [-336, -411, -292, -111]}, "c": {"300 K": [-572, -374, -182, -48], "600 K": [-381, -450, -259, -85], "900 K": [171, -121, -292, -114]}}, "conductivity_over_relaxation_time_1e18_per_ohm_m_s": {"300 K": [0.04, 0.39, 3.7, 25], "600 K": [0.036, 0.3, 2.9, 21], "900 K": [0.25, 0.35, 2.3, 18]}, "conductivity_over_relaxation_time_by_axis_1e18_per_ohm_m_s": {"a": {"300 K": [0.017, 0.17, 1.5, 20], "600 K": [0.02, 0.17, 1.7, 17], "900 K": [0.16, 0.24, 1.6, 16]}, "b": {"300 K": [0.077, 0.77, 7.2, 38], "600 K": [0.063, 0.55, 5.2, 33], "900 K": [0.32, 0.54, 3.8, 28]}, "c": {"300 K": [0.024, 0.24, 2.3, 16], "600 K": [0.026, 0.19, 1.8, 13], "900 K": [0.27, 0.28, 1.4, 11]}}, "undoped_seebeck_coefficient_microvolt_per_K": {"300 K": -234, "600 K": -132, "900 K": -84}, "undoped_seebeck_coefficient_with_scattering_by_density_of_states_microvolt_per_K": {"300 K": 149, "600 K": -27, "900 K": -22}, "undoped_seebeck_coefficient_by_axis_microvolt_per_K": {"a": {"300 K": 196, "600 K": -94, "900 K": -152}, "b": {"300 K": -800, "600 K": -461, "900 K": -316}, "c": {"300 K": 325, "600 K": 241, "900 K": 203}}, "undoped_conductivity_over_relaxation_time_1e18_per_ohm_m_s": {"300 K": 1.5e-05, "600 K": 0.019, "900 K": 0.25}, "undoped_conductivity_over_relaxation_time_by_axis_1e18_per_ohm_m_s": {"a": {"300 K": 9.2e-06, "600 K": 0.012, "900 K": 0.16}, "b": {"300 K": 2.1e-05, "600 K": 0.025, "900 K": 0.3}, "c": {"300 K": 1.4e-05, "600 K": 0.021, "900 K": 0.28}}, "undoped_carriers_of_each_sign_per_cm3": {"300 K": 220000000000000.0, "600 K": 3.7e+17, "900 K": 6.1e+18}, "fermi_level_above_the_conduction_band_bottom_eV": {"300 K": [-0.11, -0.05, 0.02, 0.16], "600 K": [-0.28, -0.16, -0.04, 0.14], "900 K": [-0.33, -0.28, -0.11, 0.11]}, "conductivity_mass_in_electron_masses": {"300 K": [0.71, 0.72, 0.76, 1.1], "600 K": [0.93, 0.94, 0.98, 1.3], "900 K": [1.2, 1.2, 1.2, 1.6]}, "seebeck_mass_in_electron_masses": {"300 K": [1.7, 1.7, 1.7, 1.9], "600 K": [1.7, 1.7, 1.7, 1.7], "900 K": [1.7, 1.7, 1.7, 1.6]}, "highest_power_factor_over_relaxation_time_1e10_W_per_m_K2_s": {"300 K": 11, "600 K": 25, "900 K": 32}, "doping_at_that_power_factor_per_cm3": {"300 K": 1e+20, "600 K": 4e+20, "900 K": 5e+20}, "seebeck_coefficient_at_that_power_factor_microvolt_per_K": {"300 K": -161, "600 K": -163, "900 K": -177}, "gap_of_these_bands_eV": 0.64}, "ground_state": {"method": "r²SCAN+rVV10", "program": "dft", "energy_above_hull_meV_per_atom": 0, "magnetic_order": "none"}, "notes_on_the_results": {"notes": ["The undoped crystal's own electrons and holes change the coefficient by 10 μV/K or more up to 10¹⁸ per cm³ at 600 K and up to 10¹⁹ at 900 K, and the second set's often at heavier doping and lower temperature too. Those values hang on the gap, and on giving electrons and holes the same relaxation time. r²SCAN usually makes a gap too narrow. HSE06 gives these bands a gap of 0.90 eV.", "The bands have a gap of 0.64 eV, against a gap of 0.69 eV without spin–orbit coupling.", "The sums count the calculated bands' states within 1.2 eV of the band edges, with BoltzTraP2's limit on the Fermi function's argument (fd._FD_XMAX) set to 60. For the second set, our script finds the mean squared velocity at each energy in bins of 0.005 meV, on up to eight randomly shifted k-meshes.", "BoltzTraP2 interpolated the bands from 378 k-points that symmetry leaves distinct, and misses further points near the edges by about 1 meV. The crystal's lattice planes lie up to 12.7 Å apart, so each k-point near a band edge was put on a line of 12 across the zone, at right angles to those planes. As a check, the sums were repeated with lines of half as many, and with a Fourier series that is smoother from one line to the next, each time with other random shifts. That changes the given tables of Seebeck coefficients and conductivities by 4% or less, with a coefficient's size taken as at least 86 μV/K and at most 500.", "The undoped values hang on the gap, and the coefficient above all on the assumption that electrons and holes have the same relaxation time. At 300 K the two sets disagree even in its sign, so the bands alone don't settle it. At 300 K they hold only for a perfect crystal, since a real one's defects can outnumber so few carriers."]}, "run_times": {"this_property": ["r²SCAN single point (24 atoms, 12 k-points): 23 s on 4 vCPUs (AMD EPYC).", "r²SCAN single point (24 atoms, 72 k-points): 17 s on 16 vCPUs (AMD EPYC).", "r²SCAN single point with band energies, 4 runs (24 atoms, 32 k-points): from 22 s (bands at 34 k-points) to 46 s (bands at 67 k-points) on 16 vCPUs (AMD EPYC), summing to 1.9 min.", "r²SCAN+SOC single point with band energies, 3 runs (24 atoms, 24 k-points): from 52 s (bands at 20 k-points) to 3.2 min (bands at 102 k-points) on 16 vCPUs (AMD EPYC), summing to 6.8 min.", "r²SCAN+SOC single point with band energies, 2 runs (24 atoms, 24 k-points): 2.0 min (bands at 104 k-points) and 3.1 min (bands at 103 k-points) on 16 vCPUs (Intel Xeon).", "BoltzTraP2, band interpolation and Boltzmann transport, 3 runs (24 atoms, 17 bands): from 7 s (318 irreducible k-points) to 8 s (378 irreducible k-points) on 4 vCPUs (AMD EPYC), summing to 22 s.", "Together these used 3.8 vCPU-hours."]}}